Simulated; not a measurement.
{"formula": "RbTl(SeO4)2", "space_group": "R-3", "property": "relaxed structure and formation energy", "method": {"name": "r²SCAN", "program": "our DFT code", "known_error": "On oxides and halides in our tests, it missed measured formation enthalpies by 0.07 eV per atom and volumes by 1% on average. Its competing phases and elements may have used any of our builds. Put on one zero, their energies agreed within 0.13 meV per atom in nine of ten, but about one magnetic run in fifty ended in another state."}, "notes": ["A learned potential took the relaxation's first steps, and DFT finished it. No distortion of lower symmetry was looked for, except any that an order of spins or orbitals brings, so the crystal may be unstable against one.", "The values with spin–orbit coupling rest on a further run, with no atom moved. All the others leave it out. In our tests on six compounds, our DFT code and VASP differed by 0.01 eV per atom on average in the coupling's effect on the formation energy.", "The hull is built from a list of measured and predicted phases of these elements, in the same method. Most of those were relaxed by a learned potential and then loosely by DFT, which in a few left the potential's cell as it was.", "Without spin–orbit coupling, which lowers free atoms of Tl, Pb, Bi and Po, the cohesive energy is too high.", "A label such as O1 counts that element's sites, in the structure's order.", "The formation energy is relative to bcc Rb, hcp Tl, trigonal Se and O₂ molecules.", "Our list of phases has no other structure of this formula, so none was compared.", "The gap in r²SCAN is typically 20 to 30% too narrow, by our tests."], "structure": {"cell": {"a": 5.138, "c": 25.677}, "sites": [["Rb", "3a", 0, 0, 0], ["Tl", "3b", 0, 0, 0.5], ["Se", "6c", 0, 0, 0.2408], ["O", "6c", 0, 0, 0.3038], ["O", "18f", -0.0027, 0.3038, 0.2193]], "relaxed_in": "r²SCAN", "before_relaxation": {"source": "a calculated one from the Alexandria database", "space_group": "R-3", "cell": {"a": 5.241, "c": 26.665}, "sites": [["Rb", "3a", 0, 0, 0], ["Tl", "3b", 0, 0, 0.5], ["Se", "6c", 0, 0, 0.2391], ["O", "6c", 0, 0, 0.301], ["O", "18f", 0.0013, 0.3061, 0.2185]]}}, "values": {"formation_energy_eV_per_atom": -0.973, "energy_above_hull_meV_per_atom": 0, "cohesive_energy_eV_per_atom": 3.52, "band_gap_eV": 2.67, "gap_is_direct": false, "least_direct_gap_eV": 2.8, "density_g_per_cm3": 4.89, "volume_Å3_per_atom": 16.3, "magnetic_order": "none", "formation_energy_with_spin_orbit_eV_per_atom": -0.961, "band_gap_with_spin_orbit_eV": 2.67, "least_direct_gap_with_spin_orbit_eV": 2.8, "dimensions_of_bonding": 3, "is_polar": false, "nearest_neighbours_Å": {"Se–O": 1.62, "Tl–O": 2.25, "Rb–O": 3.06}, "neighbours": {"Rb": "12 O (6 at 3.06 and 6 at 3.43 Å)", "Tl": "6 O at 2.25 Å [TlO₆ octahedron]", "Se": "4 O (1 at 1.62 and 3 at 1.66 Å) [SeO₄ tetrahedron]", "O1": "1 Se at 1.62 Å and 3 Rb at 3.06 Å", "O2": "1 Se at 1.66 Å, 1 Tl at 2.25 Å (Se–O–Tl 128°) and 1 Rb at 3.43 Å"}, "shortest_distances_of_other_pairs_Å": {"Rb–Se": 3.8}, "lowest_mixture_of_other_formulas": [{"formula": "TlSeO4", "space_group": "R-3", "share_of_atoms": 0.5, "formation_energy_eV_per_atom": -0.776, "structure_is_by_analogy": true}, {"formula": "Rb2Se2O7", "space_group": "C2/c", "share_of_atoms": 0.458, "formation_energy_eV_per_atom": -1.21, "structure_is_from": "the Materials Project"}, {"formula": "O2", "space_group": "C2/m", "share_of_atoms": 0.042, "formation_energy_eV_per_atom": -0.028, "structure_is_from": "the Materials Project"}], "energy_above_that_mixture_meV_per_atom": -29}, "notes_on_the_results": {"notes": ["Through its 6 O, Tl shares corners with 6 Se. Through its 4 O, Se shares corners with 3 Tl. That count leaves out Rb.", "The relaxed crystal is itself among the listed phases, one from Alexandria.", "No moments survive from a start with parallel spins.", "The band gap is indirect, from the zone-boundary point k = (0, 0, 1.5) to Γ. The least direct gap lies at a point near k = (0, 0, 0.29). Here k is in the reciprocal axes of the conventional cell."]}, "run_times": {"relaxation_and_ground_state": ["The learned potential PET-MAD, first guess at the structure, which DFT may not use (12 atoms): 15 s on 4 vCPUs (Intel Xeon).", "Our DFT code, r²SCAN single point, 3 runs (12 atoms): from 6 s (32 k-points) to 16 s (242 k-points) on 4 vCPUs (Intel Xeon), summing to 36 s.", "Our DFT code, r²SCAN relaxation (12 atoms, 49 k-points, 7 steps): 21 s on 4 vCPUs (Intel Xeon).", "Our DFT code, r²SCAN single point with band energies, 3 runs (12 atoms, 49 k-points): from 5 s (bands at 6 k-points) to 13 s (bands at 7 k-points) on 4 vCPUs, summing to 26 s.", "Our DFT code, r²SCAN+SOC single point with band energies (12 atoms, 32 k-points, bands at 11 k-points): 7 s on 16 vCPUs (Intel Xeon).", "Together these used 8.4 vCPU-minutes."]}}